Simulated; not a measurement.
{"formula": "HgZrSe2", "space_group": "R-3m", "property": "band gap", "method": {"name": "HSE06, without phonons or spin–orbit coupling, but for the values that name the coupling", "program": "dft", "known_error": "In our tests on 27 semiconductors to which it gave under 1 eV, HSE06 missed the measured gap by 0.2 eV on average."}, "notes": ["The change that spin–orbit coupling makes to the gap is from HSE06 made self-consistent with it.", "Coordinates of k are in the reciprocal axes of the conventional cell."], "caution": "The crystal's structure or ground state is in some doubt; see the notes after the results.", "values": {"band_gap_eV": 0.57, "gap_type": "direct", "valence_top_at": "zone-boundary point k = (0.5, 0, 0.5)", "conduction_bottom_at": "zone-boundary point k = (0.5, 0, 0.5)", "least_direct_gap_eV": 0.57, "band_gap_with_spin_orbit_eV": 0.56, "least_direct_gap_with_spin_orbit_eV": 0.56}, "structure": {"cell": {"a": 3.749, "c": 26.48}, "sites": [["Hg", "3a", 0, 0, 0], ["Zr", "3b", 0, 0, 0.5], ["Se", "6c", 0, 0, 0.2268]], "relaxed_in": "r²SCAN+rVV10", "starting_structure": "a calculated one from the Alexandria database"}, "ground_state": {"method": "r²SCAN+rVV10", "program": "dft", "energy_above_hull_meV_per_atom": 42, "band_gap_eV": 0.39, "band_gap_with_spin_orbit_eV": 0.32, "magnetic_order": "none"}, "notes_on_the_results": {"notes": ["The coupling changes the ground state's gap by at most a third, and on average narrows its direct gaps by under a third of the least one, so the bands are taken not to be inverted by it.", "The remaining notes are on the crystal's structure and ground state.", "The crystal's strongest bonds, judged by their lengths, formed layers before its relaxation, and now form a three-dimensional network."]}, "run_times": {"this_property": ["HSE06 single point with band energies (4 atoms, 147 k-points, bands at 4 k-points): 12 s on 16 vCPUs (Intel Xeon).", "HSE06+SOC single point with band energies (4 atoms, 147 k-points, bands at 2 k-points): 1.8 min on 16 vCPUs (AMD EPYC).", "Together these used 32 vCPU-minutes."]}}